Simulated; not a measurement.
{"formula": "Ba4Sb2O", "space_group": "I4mm", "property": "large polarons", "method": {"name": "r²SCAN+rVV10, by Fröhlich's model and Feynman's solution of it, from the band masses, the Born charges and the vibrations at Γ, with the response to a field in r²SCAN", "program": "dft", "known_error": "In our tests on six simple semiconductors and halides, the electrons' coupling lay within 20% of the value that follows from measurements in five (listed by Devreese, arXiv:cond-mat/0004497) and was half of it in CuCl (whose measured phonon we took from memory), and holes, edges of d or f bands and compounds of Pb, Bi or Po weren't tested."}, "notes": ["Spin–orbit coupling is left out. Where an edge is made of the levels of Sb, other than s levels, it can change that carrier's mass severalfold, and the other values change with the mass.", "Masses are in electron masses, at the polar phonons' energy from each band edge, and α is the Fröhlich coupling. The model leaves out short-range forces, which can trap a carrier whatever its α.", "Here k is in the reciprocal vectors of the cell that is given.", "The remaining notes are on the crystal's structure and ground state.", "Without spin–orbit coupling, a narrow gap in r²SCAN+rVV10 of a compound of Sb, Te, Hg or Tl can be too wide as well as too narrow.", "With spin–orbit coupling a gap in r²SCAN+rVV10 is usually too narrow, so it needn't be nearer the real one than the gap without."], "caution": "Some of these results are doubtful; see the notes after them.", "values": {"electron_frohlich_coupling": 1.04, "electron_polaron_binding_meV": 23, "electron_polaron_mass_m_e": 0.28, "hole_frohlich_coupling": 1.3, "hole_polaron_binding_meV": 28, "hole_polaron_mass_m_e": 0.47, "mean_longitudinal_polar_phonon_meV": 21}, "structure": {"cell": {"a": 5.221, "c": 18.496}, "sites": [["Ba", "2a", 0, 0, 0], ["Ba", "2a", 0, 0, 0.3454], ["Ba", "4b", 0, 0.5, 0.1652], ["Sb", "2a", 0, 0, 0.5298], ["Sb", "2a", 0, 0, 0.8033], ["O", "2a", 0, 0, 0.1463]], "relaxed_in": "r²SCAN+rVV10", "starting_structure": "a guess, made by putting other elements into another crystal's structure, and relaxing or resizing it with learned potentials"}, "ground_state": {"method": "r²SCAN+rVV10", "program": "dft", "energy_above_hull_meV_per_atom": 0, "magnetic_order": "none"}, "notes_on_the_results": {"notes": ["ε∞ is 7.94 and ε₀ is 22.0, and 1/ε∞ − 1/ε₀, as a mean over directions, is 0.0802. The longitudinal polar modes that screen most lie between 12 and 32 meV.", "Electrons, at the zone-boundary point k = (0, 0, 1): the conductivity mass is 0.23, and α uses ⟨√m⟩² = 0.26. Summed over the polar modes, α is 1.04, and with a mean phonon of 21 meV the length √(ħ/2mω) is 26.4 Å. The polaron is bound by 22.6 meV, and its mass is 0.28. With the band's anisotropy, the coupling is taken to add to the polaron's mass as α = 1.19 would in a round band. By direction and band, the masses run from about 0.17 to 0.78 or more, so one mass stands for them only roughly.", "Holes, at the zone-boundary point k = (0, 0, 1): the conductivity mass is 0.34, and α uses ⟨√m⟩² = 0.40, over 2 bands. Summed over the polar modes, α is 1.30, and with a mean phonon of 21 meV the length √(ħ/2mω) is 21.0 Å. The polaron is bound by 28.4 meV, and its mass is 0.47. With the band's anisotropy, the coupling is taken to add to the polaron's mass as α = 1.66 would in a round band. By direction and band, the masses run from about 0.12 to 2.4 or more, so one mass stands for them only roughly.", "With so narrow a calculated gap, ε∞ and a light band's mass can be far off, and the polarons' values with them."]}, "run_times": {"this_property": ["r²SCAN+rVV10 finite-difference Γ-point phonons with their ground state (7 atoms, 100 k-points): 71 s on 16 vCPUs (Intel Xeon).", "r²SCAN DFPT permittivity and Born charges with their ground state (7 atoms, 100 k-points, 600-point k-mesh for the density and further k-points of its own for the field's response): 41 s on 16 vCPUs (AMD EPYC).", "r²SCAN+rVV10 single point with band energies (7 atoms, 100 k-points, bands at 49 k-points): 41 s on 4 vCPUs (Intel Xeon).", "Together these used 33 vCPU-minutes."]}}